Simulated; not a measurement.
{"material": "amorphous Ga₂O₃ on 4H-SiC", "family": "amorphous insulators on GaN and silicon carbide", "design": {"channel": "4H-SiC", "host": "Ga", "guest": null, "share": 0.1, "nitrogen": 0}, "what": "one cell of amorphous Ga₂O₃", "formula": "Ga50O75", "method": "Quenched from the melt with the learned potential PET-MAD, which also gave the vibrations, and relaxed with its cell in r²SCAN (our DFT code). The gap with vibrations is from one snapshot, so its difference from the gap at rest is noisy. A gap is at Γ. It passes over one filled level for every 20 anions, and up to as many empty ones that are spread over fewer than ten atoms. The optical permittivity is from r²SCAN in VASP.", "check_against_measurements": {"summary": "Barriers for holes were compared with 18 photoemission values from three groups, mostly of simple oxides on GaN. A change of insulator within one group's values was 0.63 eV off, against 1.03 eV for predicting no change, but among the metal oxides alone it was hardly better than predicting no change. Barriers for electrons failed the same check (1.6 eV off, no better than no change), and oxynitrides, the interface's own dipole and the other properties are unchecked.", "properties": {"barrier for holes": {"bar": "missed, with an error in a change of 0.63 eV, where 0.5 was allowed and predicting no change gives 1.03", "least_change_taken_as_resolved": "0.65 eV"}}, "failed": {"barrier for electrons": "an error in a change of 1.63 eV, against a bar of 0.50 and 1.60 for predicting no change"}}, "known_limit": "Against 12 measured cases on GaN and SiC, ten of this method's conduction edges were within about 0.8 eV, as often high as low. MgO's was about 3 eV too low, and that of an oxide of Al and Ti 1.5 eV too high. So a change in the barrier for electrons between insulators was no better than predicting none.", "caveats": ["By our own rule, a cell is partly crystallised if its cations' strongest Bragg peak is over half a perfect crystal's. Glassy ones have 0.15 to 0.4 of it, and some lie between.", "The hybrid's gaps of these glasses can miss those of real films by about 2 eV either way. Silica's is 9.9 eV against a measured 8.9 (Afanas'ev and Stesmans, 2000), and MgO's barriers on GaN are 2.3 eV for holes and 0.1 for electrons, against a measured 1.2 and 2.8 (Supardan and colleagues, 2019)."], "quench_ps": 14.7, "partly_crystallised": false, "density_g_cm3": 5.002, "optical_permittivity_zz": 3.412, "gap_ev": {"r2scan": 2.755, "hse06": 3.893, "dielectric_dependent_pbe0": 5.057, "dielectric_dependent_pbe0_with_vibrations": 4.755}, "cations": {"Ga": {"anions_around": 4.52, "median_bond_angstrom": 1.891}}, "largest_force_left_ev_angstrom": 0.044, "structure_from_learned_potential": {"lattice_angstrom": [[11.593, 0.0, 0.0], [0.0, 11.593, 0.0], [0.0, 0.0, 11.593]], "sites_fractional": [["Ga", 0.4631, 0.9856, 0.0051], ["O", 0.3582, 0.4779, 0.0476], ["O", 0.7015, 0.4565, 0.6635], ["O", 0.3356, 0.0635, 0.9528], ["Ga", 0.3511, 0.7025, 0.541], ["O", 0.4551, 0.0381, 0.1589], ["O", 0.0502, 0.4584, 0.7801], ["Ga", 0.1265, 0.6486, 0.1145], ["O", 0.7305, 0.0121, 0.1635], ["Ga", 0.6043, 0.2732, 0.2898], ["Ga", 0.6982, 0.8965, 0.0437], ["O", 0.2134, 0.3892, 0.6565], ["O", 0.0959, 0.5107, 0.0433], ["Ga", 0.1318, 0.3175, 0.8024], ["O", 0.9892, 0.7271, 0.1342], ["Ga", 0.3085, 0.032, 0.2224], ["O", 0.886, 0.1108, 0.8611], ["O", 0.7749, 0.9313, 0.4935], ["O", 0.5634, 0.3655, 0.158], ["O", 0.4755, 0.934, 0.7643], ["O", 0.4062, 0.6911, 0.1835], ["Ga", 0.3404, 0.8487, 0.7369], ["O", 0.2713, 0.3347, 0.8857], ["Ga", 0.4009, 0.3904, 0.1878], ["O", 0.8683, 0.4083, 0.9444], ["Ga", 0.8972, 0.1261, 0.4888], ["O", 0.4333, 0.2617, 0.2926], ["O", 0.8539, 0.8861, 0.9971], ["Ga", 0.7455, 0.6279, 0.6604], ["O", 0.3613, 0.692, 0.7071], ["Ga", 0.5902, 0.9935, 0.2398], ["Ga", 0.8497, 0.9127, 0.6613], ["O", 0.3785, 0.1889, 0.7321], ["Ga", 0.1247, 0.5257, 0.6546], ["Ga", 0.0889, 0.6308, 0.4212], ["O", 0.6379, 0.4474, 0.928], ["Ga", 0.3633, 0.2024, 0.8935], ["Ga", 0.35, 0.2108, 0.4163], ["O", 0.6139, 0.008, 0.9571], ["O", 0.2394, 0.6215, 0.4676], ["Ga", 0.4604, 0.448, 0.9233], ["Ga", 0.9538, 0.1778, 0.7109], ["Ga", 0.3157, 0.6359, 0.309], ["O", 0.2281, 0.7141, 0.0154], ["O", 0.0507, 0.5, 0.5111], ["Ga", 0.4257, 0.9352, 0.4608], ["O", 0.0996, 0.1749, 0.7589], ["Ga", 0.2324, 0.882, 0.987], ["O", 0.2448, 0.3391, 0.1657], ["Ga", 0.8661, 0.3467, 0.3081], ["O", 0.9139, 0.1628, 0.3417], ["O", 0.8384, 0.2953, 0.7319], ["O", 0.9976, 0.6695, 0.8988], ["O", 0.9849, 0.7483, 0.4091], ["Ga", 0.7652, 0.4231, 0.8156], ["O", 0.0865, 0.964, 0.9883], ["Ga", 0.7683, 0.3255, 0.5891], ["O", 0.8206, 0.3937, 0.4566], ["Ga", 0.4861, 0.5935, 0.7059], ["O", 0.7738, 0.6454, 0.0538], ["O", 0.7436, 0.2183, 0.9772], ["O", 0.8171, 0.5052, 0.2712], ["Ga", 0.0755, 0.7643, 0.7832], ["O", 0.1174, 0.6792, 0.6626], ["Ga", 0.9527, 0.8146, 0.2639], ["O", 0.6178, 0.1188, 0.3413], ["Ga", 0.8144, 0.7689, 0.4592], ["Ga", 0.842, 0.1117, 0.2091], ["O", 0.4944, 0.6142, 0.9259], ["O", 0.0257, 0.3618, 0.3108], ["O", 0.3392, 0.0501, 0.3828], ["O", 0.7249, 0.9556, 0.7538], ["O", 0.3806, 0.4889, 0.3161], ["O", 0.8442, 0.7579, 0.6223], ["O", 0.223, 0.9207, 0.1502], ["O", 0.2002, 0.2674, 0.4124], ["O", 0.3361, 0.8662, 0.5732], ["O", 0.6153, 0.1729, 0.7615], ["O", 0.4142, 0.3124, 0.5259], ["O", 0.6028, 0.3949, 0.402], ["O", 0.1604, 0.6291, 0.2674], ["Ga", 0.7555, 0.6377, 0.2105], ["Ga", 0.7139, 0.5106, 0.3983], ["O", 0.9706, 0.9644, 0.2378], ["Ga", 0.071, 0.3465, 0.4733], ["Ga", 0.9563, 0.9746, 0.9035], ["Ga", 0.4599, 0.4473, 0.4466], ["O", 0.9805, 0.2504, 0.5557], ["O", 0.7599, 0.2652, 0.2203], ["O", 0.6543, 0.7849, 0.9256], ["Ga", 0.6124, 0.8478, 0.788], ["Ga", 0.1425, 0.2675, 0.2604], ["O", 0.7464, 0.1727, 0.5361], ["O", 0.8006, 0.7712, 0.2915], ["O", 0.4605, 0.569, 0.5472], ["O", 0.4829, 0.2861, 0.9567], ["O", 0.5178, 0.0407, 0.5507], ["O", 0.7333, 0.6314, 0.4965], ["O", 0.1761, 0.1246, 0.2085], ["O", 0.4459, 0.4492, 0.7609], ["O", 0.7796, 0.5914, 0.8181], ["Ga", 0.3906, 0.6903, 0.0274], ["Ga", 0.5029, 0.0867, 0.7017], ["O", 0.0682, 0.3068, 0.9602], ["O", 0.2081, 0.8544, 0.8222], ["Ga", 0.0752, 0.0235, 0.1364], ["O", 0.9324, 0.0438, 0.6192], ["Ga", 0.6297, 0.3126, 0.0249], ["O", 0.6044, 0.7032, 0.7059], ["Ga", 0.5289, 0.754, 0.2767], ["Ga", 0.9932, 0.5038, 0.9201], ["Ga", 0.6629, 0.6229, 0.9313], ["Ga", 0.9144, 0.2485, 0.9788], ["O", 0.5544, 0.8999, 0.3685], ["O", 0.3958, 0.8453, 0.9733], ["O", 0.9665, 0.8797, 0.7788], ["O", 0.6187, 0.6222, 0.2884], ["O", 0.4027, 0.7509, 0.3904], ["Ga", 0.203, 0.3922, 0.0244], ["O", 0.9531, 0.1463, 0.0985], ["Ga", 0.3629, 0.3397, 0.6746], ["O", 0.5908, 0.8445, 0.1528], ["Ga", 0.7125, 0.1029, 0.8594], ["Ga", 0.8975, 0.7345, 0.0014], ["Ga", 0.6616, 0.0473, 0.4792]]}, "structure_after_r2scan": {"lattice_angstrom": [[11.743, 0.089, 0.234], [0.089, 11.148, -0.056], [0.234, -0.056, 11.889]], "sites_fractional": [["Ga", 0.4623, 0.9839, 0.0133], ["O", 0.359, 0.4856, 0.0454], ["O", 0.6986, 0.4609, 0.6631], ["O", 0.3359, 0.0636, 0.9604], ["Ga", 0.3408, 0.7034, 0.5466], ["O", 0.45, 0.038, 0.1637], ["O", 0.0486, 0.4534, 0.7779], ["Ga", 0.1258, 0.6473, 0.1197], ["O", 0.7268, 0.016, 0.1597], ["Ga", 0.6054, 0.281, 0.2808], ["Ga", 0.6978, 0.8992, 0.0427], ["O", 0.2225, 0.3893, 0.664], ["O", 0.095, 0.5052, 0.0498], ["Ga", 0.139, 0.3116, 0.7998], ["O", 0.9864, 0.7244, 0.1351], ["Ga", 0.3036, 0.0288, 0.2279], ["O", 0.8932, 0.1129, 0.8589], ["O", 0.7837, 0.9501, 0.4611], ["O", 0.5603, 0.3673, 0.1509], ["O", 0.4791, 0.9344, 0.7668], ["O", 0.4015, 0.7, 0.1895], ["Ga", 0.3454, 0.8515, 0.7385], ["O", 0.2727, 0.3334, 0.8859], ["Ga", 0.3997, 0.3959, 0.1853], ["O", 0.8683, 0.4053, 0.9397], ["Ga", 0.8797, 0.1008, 0.486], ["O", 0.4311, 0.2707, 0.2937], ["O", 0.8548, 0.8865, 0.9981], ["Ga", 0.7456, 0.6296, 0.6577], ["O", 0.3644, 0.6892, 0.7069], ["Ga", 0.587, 0.9958, 0.2368], ["Ga", 0.8658, 0.9025, 0.6901], ["O", 0.385, 0.1865, 0.7325], ["Ga", 0.1242, 0.5216, 0.6552], ["Ga", 0.0841, 0.6303, 0.4205], ["O", 0.6441, 0.4436, 0.9202], ["Ga", 0.37, 0.1994, 0.89], ["Ga", 0.3465, 0.2136, 0.4138], ["O", 0.6093, 0.0106, 0.9595], ["O", 0.2317, 0.6345, 0.4642], ["Ga", 0.464, 0.4511, 0.9166], ["Ga", 0.9591, 0.1755, 0.6998], ["Ga", 0.3088, 0.6485, 0.3128], ["O", 0.2289, 0.7101, 0.0206], ["O", 0.0518, 0.4994, 0.5169], ["Ga", 0.423, 0.9304, 0.4599], ["O", 0.1022, 0.1697, 0.7453], ["Ga", 0.2385, 0.883, 0.9901], ["O", 0.2492, 0.3382, 0.1604], ["Ga", 0.8626, 0.3397, 0.3132], ["O", 0.8962, 0.1631, 0.3449], ["O", 0.8396, 0.2955, 0.7232], ["O", 0.0048, 0.663, 0.9055], ["O", 0.9777, 0.7504, 0.4062], ["Ga", 0.7731, 0.4238, 0.811], ["O", 0.0908, 0.9657, 0.993], ["Ga", 0.7656, 0.3245, 0.5875], ["O", 0.8189, 0.3978, 0.4587], ["Ga", 0.4923, 0.5915, 0.6919], ["O", 0.7737, 0.641, 0.0547], ["O", 0.7419, 0.2118, 0.9757], ["O", 0.8188, 0.5065, 0.275], ["Ga", 0.0906, 0.7581, 0.7981], ["O", 0.1276, 0.6805, 0.67], ["Ga", 0.9458, 0.8131, 0.2632], ["O", 0.6094, 0.1254, 0.3363], ["Ga", 0.8123, 0.7792, 0.4573], ["Ga", 0.8419, 0.1082, 0.2088], ["O", 0.5015, 0.6146, 0.9336], ["O", 0.0215, 0.3639, 0.3141], ["O", 0.3366, 0.0476, 0.3831], ["O", 0.7311, 0.9513, 0.765], ["O", 0.3772, 0.4965, 0.3144], ["O", 0.8423, 0.7629, 0.6173], ["O", 0.2205, 0.9191, 0.1515], ["O", 0.2002, 0.2796, 0.4108], ["O", 0.3342, 0.8723, 0.5815], ["O", 0.6185, 0.1727, 0.7615], ["O", 0.4135, 0.3103, 0.5218], ["O", 0.6031, 0.3983, 0.3972], ["O", 0.157, 0.6319, 0.2696], ["Ga", 0.753, 0.6365, 0.2091], ["Ga", 0.7133, 0.5168, 0.3997], ["O", 0.9644, 0.9675, 0.2331], ["Ga", 0.0571, 0.3409, 0.4693], ["Ga", 0.9625, 0.9785, 0.9149], ["Ga", 0.457, 0.4466, 0.4361], ["O", 0.9741, 0.2339, 0.546], ["O", 0.7599, 0.2695, 0.2172], ["O", 0.6584, 0.785, 0.9276], ["Ga", 0.6117, 0.8466, 0.7968], ["Ga", 0.148, 0.2789, 0.2637], ["O", 0.7357, 0.1712, 0.5361], ["O", 0.7968, 0.7717, 0.2908], ["O", 0.4542, 0.5689, 0.5413], ["O", 0.4832, 0.2865, 0.9542], ["O", 0.5177, 0.0353, 0.5494], ["O", 0.7263, 0.6426, 0.4969], ["O", 0.17, 0.1248, 0.2201], ["O", 0.4522, 0.448, 0.7576], ["O", 0.7836, 0.5952, 0.8127], ["Ga", 0.3888, 0.6803, 0.0364], ["Ga", 0.5123, 0.0856, 0.6971], ["O", 0.0678, 0.3078, 0.9531], ["O", 0.2168, 0.8539, 0.8306], ["Ga", 0.0767, 0.0258, 0.139], ["O", 0.9255, 0.0331, 0.6209], ["Ga", 0.6268, 0.311, 0.0187], ["O", 0.605, 0.7048, 0.7065], ["Ga", 0.526, 0.7546, 0.276], ["Ga", 0.002, 0.4892, 0.9246], ["Ga", 0.6682, 0.6194, 0.933], ["Ga", 0.9119, 0.2442, 0.9751], ["O", 0.5572, 0.9011, 0.366], ["O", 0.3985, 0.8403, 0.9799], ["O", 0.9788, 0.8763, 0.7925], ["O", 0.6162, 0.6202, 0.2882], ["O", 0.3981, 0.762, 0.3957], ["Ga", 0.2062, 0.3887, 0.023], ["O", 0.9514, 0.1469, 0.0954], ["Ga", 0.3702, 0.3398, 0.671], ["O", 0.5909, 0.8423, 0.151], ["Ga", 0.713, 0.1011, 0.8574], ["Ga", 0.9001, 0.7294, 0.0059], ["Ga", 0.6531, 0.0505, 0.466]]}, "run_times": ["r²SCAN and HSE06 on the channel's crystal in our DFT code (8 atoms): 8 s on 16 vCPUs (Intel Xeon).", "melt, quench and vibrations of the glass with PET-MAD, 6 runs (125 atoms): 2,142 to 2,286 s each on 4 vCPUs (AMD EPYC).", "r²SCAN relaxation of the glass in our DFT code, 6 runs (125 atoms): 135 to 645 s each on 16 vCPUs (AMD EPYC, Intel Xeon).", "levels of the glass in our DFT code, once with HSE06 and twice with dielectric-dependent PBE0, 6 runs (125 atoms): 434 to 827 s each on 16 vCPUs (AMD EPYC).", "melt and quench of the insulator on the channel with PET-MAD, 10 runs (295 atoms): 834 to 2,271 s each on 16 vCPUs (AMD EPYC, Intel Xeon).", "r²SCAN relaxation of the stack in our DFT code, 10 runs (391 atoms): 189 to 667 s each on 16 vCPUs (AMD EPYC, Intel Xeon)."]}